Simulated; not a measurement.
{"formula": "ScMn2Ge2", "space_group": "I4/mmm", "property": "Bader charges", "method": {"name": "r²SCAN, with Bader's analysis of the density", "program": "our DFT code", "known_error": "In our tests on over 100 crystals, our DFT code's and VASP's mean charges of an element differed by 0.01 e in the median, and by about 0.3 e at most, in perchlorates, where our DFT code's match a calculation with all the electrons."}, "notes": ["A Bader charge is not an oxidation state: in a salt it's usually smaller, and in an alloy it also counts how the atoms share the space.", "Our own script averages the atoms' charges, and gives any maximum of the density on a bond between two like atoms of a non-metal or metalloid to those atoms.", "Electrons between the atoms, as in an electride, count as an atom's unless the density has a maximum there.", "The remaining notes are on the crystal's structure and ground state.", "r²SCAN can give a metal moments that are too large, or that the real one lacks, and can choose the wrong order.", "r²SCAN's large moments on Mn made several metals' volumes over 5% too large in our tests."], "caution": "The crystal's structure or ground state is in some doubt; see the notes after the results.", "structure": {"cell": {"a": 3.897, "c": 10.931}, "sites": [["Sc", "2a", 0, 0, 0], ["Mn", "4d", 0, 0.5, 0.25], ["Ge", "4e", 0, 0, 0.3897]], "relaxed_in": "r²SCAN", "starting_structure": "a calculated one from the Alexandria database"}, "values": {"mean_charges_e": {"Sc": 1.57, "Mn": 0.36, "Ge": -1.14}, "mean_basin_volumes_Å3": {"Sc": 12.2, "Mn": 13.6, "Ge": 21.8}}, "ground_state": {"method": "r²SCAN", "program": "our DFT code", "energy_above_hull_meV_per_atom": 40, "magnetic_order": "antiferromagnetic"}, "notes_on_the_results": {"notes": ["The remaining notes are on the crystal's structure and ground state.", "In its magnetic order, a distortion strains the crystal by up to 0.9% and shifts atoms by up to 0.03 Å, which is averaged out in the structure that is given."]}, "run_times": {"this_property": ["Our DFT code, r²SCAN single point with Bader charges (10 atoms, 600 k-points, spin-polarised): 44 s on 16 vCPUs (AMD EPYC)."]}}